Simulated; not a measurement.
{"formula": "HfCo4Zn", "space_group": "F-43m", "property": "magnetocrystalline anisotropy and orbital moments", "method": {"name": "r²SCAN with spin–orbit coupling, by second variation with a local stand-in for r²SCAN's exchange–correlation kernel in the spins' response", "program": "dft", "known_error": "We haven't tested its orbital moments against measurements."}, "notes": ["Orbital moments are means over a site's atoms, within atomic spheres, in second variation, and positive where parallel to the atom's spin.", "The finest k-mesh has 512 points, with 54 empty bands and a smearing of 0.1 eV.", "The remaining notes are on the crystal's structure and ground state.", "r²SCAN puts the magnetic metals Cr, Fe and Co too low in energy beside many of their compounds, so one that has been made can seem unstable, most of all where that element is among its competing phases.", "r²SCAN can give a metal moments that are too large, or that the real one lacks, and can choose the wrong order."], "structure": {"cell": {"a": 6.747}, "sites": [["Hf", "4a", 0, 0, 0], ["Co", "16e", 0.6253, 0.6253, 0.6253], ["Zn", "4c", 0.25, 0.25, 0.25]], "relaxed_in": "r²SCAN", "starting_structure": "a calculated one from the Open Quantum Materials Database"}, "values": {"anisotropy_constant_MJ_per_m3": null, "spin_magnetisation_T": 0.84, "orbital_moments_μB": {"spins along a": {"Hf": -0.026, "Co": 0.084}}}, "ground_state": {"method": "r²SCAN", "program": "dft", "energy_above_hull_meV_per_atom": 9, "magnetic_order": "ferromagnetic"}, "notes_on_the_results": {"notes": ["Spin–orbit coupling is added to the collinear state by second variation. In r²SCAN the spin moments within atomic spheres are Hf −0.33, Co 1.65, Zn −0.04 μB.", "The crystal and its order are cubic, so to second order in the coupling no direction is favoured. The fourth-order constant that is left isn't calculated. In a metal it is usually some hundredths of a MJ/m³, but can be much more where an atom has a large orbital moment."]}, "run_times": {"this_property": ["r²SCAN single point with force-theorem magnetic anisotropy (6 atoms, 8×8×8 k-mesh, spin-polarised): 47 s on 4 vCPUs (AMD EPYC)."]}}